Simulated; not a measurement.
{"formula": "RbKFe2S4", "space_group": "C2", "property": "magnetocrystalline anisotropy and orbital moments", "method": {"name": "r²SCAN with spin–orbit coupling, in the projected form, by second variation, without the spins' canting", "program": "dft", "known_error": "On insulators with first-row d³ or high-spin d⁵ ions in our tests, it missed the measured anisotropy by up to 0.35 meV per magnetic atom. On eight of those in the DFT code, second variation missed by up to 0.13 meV, which was half of that crystal's measured value, and gave the wrong sign for one with a tiny anisotropy. r²SCAN has no unique form for spins that can tilt. On 60 random magnets with small cells, in the DFT code but with older PAW data and coarser k-meshes, the spin–orbit part in its multicollinear form, which we trust less, differed from the projected form's by a median of 21%, and had the other sign for 6."}, "notes": ["The anisotropy is for 0 K, and includes the dipolar energy. We haven't tested the orbital moments against measurements.", "The remaining notes are on the crystal's structure and ground state.", "Without a U, the gap in r²SCAN+rVV10 of a compound with moments on an open d shell can be several times too narrow.", "r²SCAN+rVV10 can choose the wrong magnetic order, or give one to a crystal that really has none."], "values": {"anisotropy_constant_MJ_per_m3": 0.037, "anisotropy_energy_meV_per_magnetic_atom": 0.023, "easy_axis": "b", "hard_axis": "c", "direction_is_clear_of_the_known_error": false, "orbital_moments_μB": {"spins along b": {"Fe1": 0.032, "Fe2": 0.032}, "spins along [201]": {"Fe1": 0.032, "Fe2": 0.032}}}, "structure": {"cell": {"a": 7.055, "b": 11.414, "c": 5.419, "beta": 112.82}, "sites": [["Rb", "2a", 0, 0, 0], ["K", "2b", 0, 0.2858, 0.5], ["Fe", "2a", 0, 0.6415, 0], ["Fe", "2b", 0, 0.6477, 0.5], ["S", "4c", 0.192, 0.5354, 0.3522], ["S", "4c", 0.1965, 0.752, 0.8543]], "relaxed_in": "r²SCAN+rVV10", "starting_structure": "a calculated one from the Open Quantum Materials Database"}, "ground_state": {"method": "r²SCAN+rVV10", "program": "dft", "energy_above_hull_meV_per_atom": 3, "magnetic_order": "ferrimagnetic"}, "notes_on_the_results": {"notes": ["In the calculated order, spins are opposed in all of the Fe1–Fe2 pairs at 2.71 Å. An element's sites are numbered as they come in the structure. The real crystal's pattern can be another.", "Spin–orbit coupling is added to the collinear state by second variation. In r²SCAN the spin moments within atomic spheres are Fe1 3.24, Fe2 −3.24 μB. Without spin–orbit coupling, and on a rough k-mesh, the gap is about 1.3 eV.", "The easiest direction comes out as b. Spins along [201] cost 0.0233 meV per magnetic atom more, and along c, the hardest, 0.0611. The barrier between the first two is K = 0.0372 MJ/m³. K is less than semilocal functionals usually miss by in an insulator, so which direction is easier isn't settled.", "In meV per magnetic atom, the energy along [201] less that along b is made of +0.0229 from spin–orbit coupling in second variation and +0.0005 from the dipolar fields between the atoms (without a sample's shape). Half the change in each element's spin–orbit energy is Rb −0.0031, K −0.0005, Fe +0.0193, S +0.0068. That splits what two elements cause together equally between them, and would add up to the first part if second order were exact.", "Orbital moments are means over a site's atoms, projected on orthogonalised (Löwdin) atomic orbitals, in second variation, and positive where parallel to the atom's spin.", "The dipolar part is summed over the spin density of the run without spin–orbit coupling. It leaves out each atom's field on itself, taking an atom to be all the points that lie nearest to it. With touching spheres as the atoms, it would be +0.0010 meV per magnetic atom, in place of +0.0005.", "In its projected form, r²SCAN sees the spin density only along the direction that is being tested, so a tilt of the spins away from that direction has no exchange field. Symmetry lets the spins cant when they lie along some of these directions. The projected form leaves out the energy of that canting, which can exceed the whole anisotropy, and reverse its sign. Second variation in the multicollinear form, which includes canting but can also give an ion a false anisotropy, above all one of spin ½, would make the whole energy along [201] less that along b +0.0135 meV per magnetic atom, in place of +0.0233, and [−0.40 0 1] the easiest direction.", "The finest k-mesh has 384 points, with a smearing of 0.05 eV. The directions are compared by their free energies at that smearing. The PAW data and the cutoff, of 561 eV, are the defaults of the DFT code.", "The remaining notes are on the crystal's structure and ground state.", "Its opposed Fe moments are equal, as in an antiferromagnet, and it counts as ferrimagnetic only because no symmetry relates their sites."]}, "run_times": {"this_property": ["r²SCAN single point (8 atoms, 48 k-points, spin-polarised): 22 s on 4 vCPUs (Intel Xeon).", "NumPy and SciPy, dipolar sum over the spin density: 6 s on 4 vCPUs (Intel Xeon).", "r²SCAN single point with force-theorem magnetic anisotropy, continued from the converged state, 3 runs (8 atoms, 48 k-points, spin-polarised): from 45 s to 2.5 min (384-point k-mesh for the non-self-consistent bands) on 4 vCPUs (Intel Xeon), summing to 5.5 min.", "Together these used 24 vCPU-minutes."]}}